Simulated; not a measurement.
{"formula": "MnTa2S6", "space_group": "C2/m", "property": "band gap and magnetic moments under pressure", "method": {"name": "r²SCAN+rVV10, from cells of slightly less and more volume with the shape and atoms relaxed, at 0 K", "program": "dft", "known_error": "In our tests of r²SCAN on nine mostly stiff crystals without moments, the gap's dE/d ln V was on average 1.0 eV from the measured one and its dE/dP 7 meV per GPa, though a soft crystal's error per GPa can be many times that, and those tests say nothing of a magnet's slopes."}, "notes": ["Its molecules, chains or layers are only weakly bound to one another, so the modulus, and any slope per GPa, is rough.", "The slopes leave out spin–orbit coupling, which can change them.", "The remaining notes are on the crystal's structure and ground state.", "r²SCAN+rVV10 can choose the wrong magnetic order, or give one to a crystal that really has none."], "caution": "Some of these results are doubtful; see the notes after them.", "structure": {"cell": {"a": 12.085, "b": 3.288, "c": 9.954, "beta": 117.39}, "sites": [["Mn", "2a", 0, 0, 0], ["Ta", "4i", 0.3195, 0, 0.7088], ["S", "4i", 0.0086, 0, 0.2345], ["S", "4i", 0.2123, 0, 0.124], ["S", "4i", 0.3371, 0, 0.4584]], "relaxed_in": "r²SCAN+rVV10", "starting_structure": "a calculated one from the Alexandria database"}, "values": {"gap_slope_with_pressure_meV_per_GPa": -3.4, "gap_slope_with_log_volume_eV": 0.11, "least_direct_gap_slope_with_log_volume_eV": 0.52, "log_moment_slope_with_log_volume": 0.17, "hydrostatic_bulk_modulus_GPa": 32.4}, "ground_state": {"method": "r²SCAN+rVV10", "program": "dft", "energy_above_hull_meV_per_atom": 48, "band_gap_eV": 0.22, "band_gap_with_spin_orbit_eV": 0.22, "magnetic_order": "antiferromagnetic"}, "notes_on_the_results": {"notes": ["With 1% less and more volume (steps of 0.01 in ln V), and the shape and atoms relaxed, in the same magnetic order, the pressure changes by +0.34 and −0.30 GPa, which is a bulk modulus of 32.4 GPa. Each 1% of volume changes a by 0.77%, b by 0.10% and c by 0.40%, and the angles too.", "The r²SCAN+rVV10 gap changes by −2 meV when squeezed and by +1 meV when stretched, so dE/d ln V is 0.11 eV and dE/dP is −3.4 meV per GPa.", "The least direct gap changes by −6 meV when squeezed and by +5 meV when stretched, so its dE/d ln V is 0.52 eV and its dE/dP is −16.2 meV per GPa.", "The integral of the spin density's size, which is 0.45 μB per atom, changes by −0.17% when squeezed and by +0.17% when stretched, so d ln m/d ln V is 0.17.", "A slope of under 1 eV in the volume is within the method's error, so even its sign is unsure.", "The remaining notes are on the crystal's structure and ground state.", "Another structure of this formula, one from Alexandria in space group C2/m too but with its atoms arranged differently, lies 15 meV per atom below the crystal.", "A non-collinear magnetic order, of which none was calculated, is likely to be lower.", "The ground state's band edges weren't searched for again with spin–orbit coupling, so its gap with that may be too wide.", "Calculated moments can open a gap as narrow as this crystal's in one that is really a metal, as r²SCAN's do in TaSe₂, though a real gap may also be wider."]}, "run_times": {"this_property": ["r²SCAN+rVV10 relaxation in a fixed cell, 11 runs (36 atoms, 72 k-points, spin-polarised): from 61 s (1 step) to 2.5 min (5 steps) on 16 vCPUs, summing to 21 min.", "r²SCAN+rVV10 single point with band energies, 3 runs (36 atoms, 72 k-points, spin-polarised): from 2.3 min to 2.7 min (both of those: bands at 139 k-points) on 16 vCPUs (AMD EPYC), summing to 7.4 min.", "Together these used 7.5 vCPU-hours."]}}